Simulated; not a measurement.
{"formula": "Eu3(SeO3)2Cl2", "space_group": "C2", "property": "effective masses", "method": {"name": "r²SCAN without spin–orbit coupling or phonons, as the bare bands' conductivity masses, averaged over each edge's carriers at 300 K", "program": "The DFT code and BoltzTraP2 26.3.1", "known_error": "We have no test on magnets or on bands as narrow as its holes', whose masses depend strongly on the functional, and whose real carriers often hop as small polarons."}, "notes": ["A carrier's mass is the harmonic mean over directions.", "The distance to the next band is the least at one k-point, among the states within 0.1 eV of the edge.", "A density-of-states mass is that of one band with both spins which would hold as many carriers.", "Spin–orbit coupling on its heavy atoms can change the masses markedly.", "The moments are held in their order, which a real crystal may have lost at 300 K. Another order, even of nearly the same energy, can halve or double a heavy mass.", "Values are capped at 50 mₑ. A heavier mass is only rough, and the interpolation's noise can make it far too light.", "r²SCAN puts europium's filled 4f states too high, so the holes here may be theirs where a real crystal's aren't.", "Coordinates of k are in the reciprocal axes of the conventional cell.", "The remaining notes are on the crystal's structure and ground state.", "r²SCAN can make the volume of a compound of divalent Eu 5% too small.", "r²SCAN puts europium's filled 4f states too high, so the real gap may be much wider than r²SCAN's.", "r²SCAN can choose the wrong magnetic order, or give one to a crystal that really has none."], "caution": "Some of these results are doubtful; see the notes after them.", "values": {"electron_mass_mₑ": 1.6, "electron_masses_by_direction_mₑ": {"at 9° from the normal to the ab plane": 1.3, "at 9° from a": 1.5, "along b": 2.0}, "electron_density_of_states_mass_mₑ": 1.4, "effective_density_of_conduction_states_at_300_K_per_cm3": 4.3e+19, "conduction_bottom_at": "near k = (1, 0.3, −0.5)", "distance_to_the_next_conduction_band_of_its_spin_eV": 0.54, "distance_to_the_conduction_bottom_of_the_other_spin_eV": 0.18, "hole_mass_mₑ": "over 50", "hole_masses_by_direction_mₑ": {"along b": "over 50", "at 10° from a": "over 50", "at 10° from the normal to the ab plane": "over 50"}, "hole_density_of_states_mass_mₑ": 33, "effective_density_of_valence_states_at_300_K_per_cm3": 4.7e+21, "valence_top_at": "zone-boundary point k = (1, 0, −0.5)", "distance_to_the_next_valence_band_of_its_spin_eV": 0.0, "distance_to_the_valence_top_of_the_other_spin_eV": "over 3"}, "structure": {"cell": {"a": 13.138, "b": 5.539, "c": 6.598, "beta": 96.22}, "sites": [["Eu", "2a", 0, 0, 0], ["Eu", "4c", 0.213, 0.5462, 0.2158], ["Se", "4c", 0.0953, 0.545, 0.7314], ["Cl", "4c", 0.1597, 0.0578, 0.3751], ["O", "4c", 0.0268, 0.5983, 0.227], ["O", "4c", 0.1312, 0.3008, 0.8838], ["O", "4c", 0.1533, 0.7692, 0.8871]], "relaxed_in": "r²SCAN", "starting_structure": "a guess, made by putting other elements into another crystal's structure, and relaxing or resizing it with learned potentials"}, "ground_state": {"method": "r²SCAN", "program": "dft", "energy_above_hull_meV_per_atom": 54, "magnetic_order": "ferromagnetic", "kind_of_order_is_decided_in_this_method": false}, "notes_on_the_results": {"notes": ["Holes, whose edge lies at the zone-boundary point k = (1, 0, −0.5): 79 mₑ along b, 320 at 10° from a and 590 at 10° from the normal to the ab plane, with a harmonic mean of 170. Their density-of-states mass, that of one band with both spins which would hold as many carriers as all their valleys do, is 32.8 mₑ. At the edge's own wavevector, the next band of its spin lies 0.04 eV lower. Among the states within 0.1 eV of the edge, that vertical distance falls to zero. The other spin's edge lies about 3.96 eV lower.", "HSE06 puts the valence top at Γ, so the holes' masses may differ from these.", "The gap of these bands, 0.52 eV, is well under HSE06's, 2.48, so their edges may be other states than the real ones, or have other shapes.", "The remaining notes are on the crystal's structure and ground state.", "Going by its formulas, the lowest mixture of competing phases holds more trivalent Eu than the crystal does. r²SCAN binds that ion too weakly, and so puts the crystal too low against that mixture.", "The magnetic order is undecided, since the lowest states are too close to rank with confidence.", "The gap depends on the order: in r²SCAN and on the same k-points, another state, with opposed spins and no net moment, has a gap that is 0.07 eV wider."]}, "run_times": {"this_property": ["r²SCAN single point with band energies, 6 runs (13 atoms, 320 k-points, spin-polarised): from 61 s (bands at 320 k-points) to 2.6 min (bands at 294 k-points) on 16 vCPUs, summing to 9.8 min.", "BoltzTraP2, band interpolation and Boltzmann transport (13 atoms, 23 bands, 415 irreducible k-points): 16 s on 4 vCPUs (AMD EPYC).", "Together these used 2.6 vCPU-hours."]}}